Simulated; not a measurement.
{"series": "Guests put into the same voids of amorphous Ni₅₅W₄₅, in which only the guest changes", "guest": "Au", "host": "amorphous Ni₅₅W₄₅", "what": "One extra Au atom, put in turn into each cell's roomiest void and the roomiest that lies 4.5 Å or more from that, and the lowest way that was found out of the place in which it comes to rest. That can be the site of a host atom, which it has pushed away. These are single hops, often uphill or with neighbours moving too, and not a path across the film.", "method": "Plane-wave PAW DFT in our DFT code, in neutral cells at the host's own lattice, with a Gaussian smearing of 0.1 eV and no vibrational terms. r²SCAN relaxed the atoms to about 0.025 eV/Å, and ran climbing-image elastic bands to 0.06, at the one k-point (¼, ¼, ¼) and without the program's default test that a top has only one unstable direction. Its energies are single points with a search for lower electronic states, on a shifted 2×2×2 mesh, with a smooth cutoff centred on 510 eV, and are extrapolated to no smearing. PBEsol and RPBE have the same structures, scaled to the host's volume in that functional, with no relaxation or search of their own, so a very low barrier can come out negative. They start from r²SCAN's state, or for a foreign guest from V to Ni afresh, with a moment on it.", "search": "The learned potential PET-MAD-S 1.6 let the guest fall, up to six times, to any lower state that it found within 2 Å or behind a barrier under 0.3 eV. It then pulled it in up to 16 directions until it rested in a well 2 Å or more away, and relaxed up to six of those paths. r²SCAN ran up to four of the lowest. From r²SCAN's start, another learned potential then made bands to up to 32 points around the guest, and r²SCAN ran up to three of the lowest. Where r²SCAN met a lower start, both searches proposed again from there, for up to six rounds in all. r²SCAN's lowest band from the last start that moves the guest 1.8 Å or more is given, with any that ends in a well preferred. In 1 of the voids a like guest's result pointed to a much lower path or site, so its path, or its whole structure with this guest in its place, was tried too, with more rounds from any lower start. ", "definitions": "The solution energy is the cell's with the guest, less the host's and that of an atom of the guest's element. Where the host relaxed to a lower state once the guest was taken out, that state is the reference (host_settled_by_eV). The barrier is the path's top over its start, and the top over the element is the sum of those two. Any settling of the glass along the path counts in its top and end. An element's reference is its crystal, relaxed in each functional: face-centred cubic Au. A rate is (kT/h) exp(−barrier/kT), with that prefactor assumed, for a guest that is already at the start. It ignores the hop back, and so is no rate of diffusion. Neighbours lie within 0.45 Å of the sum of the two covalent radii. Charges and volumes are Bader's, and are null where the program warned of unstable basins at or beside the guest, and for Be, whose charges proved erratic. Moments are Hirshfeld's, and in a host that is otherwise no magnet a small one on the cell alone may be an artefact. atoms_near lists those within 3.6 Å of the guest, by their x, y and z from it in Å. band is at the one k-point, and gives each image's distance of the guest from its start in Å, and its energy in eV. Of the other bands, an unfinished one was usually stopped as too high, so its top is no saddle, and one to no well ends under 0.05 eV below its top. band's_warnings are the program's own codes. estimated_change_at_a_relaxed_volume_eV comes from the pressures and the bulk modulus, and isn't included in any value.", "lab_check": "This missed its check. In 16 scored cases in glasses of metals alone, the main method's mean barrier was on average 48% from the measured activation energy of diffusion (Hahn et al., 1987; Dörner and Mehrer, 1991; Sharma et al., 1994; Faupel et al., 2003; Rigoni et al., 2024), and too low in all, where our mark was 20%. So these single hops' barriers and rates shouldn't be taken for those of long-range diffusion. Changes between guests in one glass were off by a mean of 0.18 eV, or 65% of their measured size, and 8 of the 8 over 0.3 eV had the right sign. Ag's mean barrier in CuZr was 32% over a doubtful measurement that we had set aside beforehand. No solution energy was checked.", "known_errors": "Sites differ, so in nitrides and carbides a case's mean solution energy has a standard error of about 0.24 eV (34% of its typical size), and its mean barrier one of 0.23 eV (18%). In other hosts those are 0.16 eV (26%) and 0.18 eV (16%). A missed path leaves a barrier too high, and a missed site leaves a solution energy too high and usually its barrier too low. A settling of the glass that no run exposed counts as binding, and leaves a solution energy too low. The later rounds of the search lowered the first round's top by over 0.1 eV in 161 of 791 voids. In 5% of hops the motion across the top is chiefly the host's, so the barrier of the guest's own step may differ. In 15 cases, a search twice as hard from another seed moved 90 solution energies by a mean of 0.24 eV (31% of their mean size): 22 down and 14 up by over 0.1 eV, and at worst by 2.0. It moved 88 barriers by a mean of 0.29 eV (22% of their mean size): 22 down and 24 up by over 0.1 eV, and at worst by 2.5. It moved those 15 cases' mean barriers by a mean of 0.16 eV (12% of their mean size). Going from the one k-point to the mesh moved 1309 barriers of voids and vacancies by a mean of 0.05 eV (5% of their mean size), and a 3×3×3 mesh then moved 16 voids' barriers by a mean of 0.02 eV (1% of their mean size). VASP's r²SCAN, on the same structures, differed from 23 barriers by a mean of 0.005 eV (0.5% of their mean size). The test of a top's order left 13 voids' barriers unchanged, 12 of them in metallic glasses. Three more, in trial cells of nitrides, gave no comparison, as the repeat found a lower start. No larger cell was tried.", "the_host": {"cells": "3 periodic cells with no surface, chosen from four or five for a low energy and no strong Bragg peak, though so small a cell can be partly ordered or demixed. Learned potentials quenched them from the melt (NEP89, under 1 GPa, at about 2 and 30 K/ps; PET-MAD-S 1.6 at about 60 K/ps). The learned PET-MAD-S 1.6 annealed each briefly and kept whichever of 520 or more local disturbances, swaps of unlike atoms among them, lowered it, and r²SCAN relaxed it to about zero stress. Such a glass can still settle further, and a deposited film can be more porous, less pure or crystalline.", "atoms_in_a_cell": {"Ni": 55, "W": 45}, "in_r²SCAN_without_spin": {"density_g_cm3": 14.75, "one_cell's_rough_bulk_modulus_GPa": 280, "states_at_the_Fermi_level_per_eV_and_atom": 0.85, "mean_Bader_charges_e": {"Ni": -0.38, "W": 0.46}}}, "over_the_voids": {"solution_energy_eV": {"count": 6, "mean": {"r²SCAN": 0.65, "PBEsol": 0.52, "RPBE": 0.68}, "r²SCAN's_range": [0.02, 1.79], "r²SCAN's_standard_error": 0.29, "methods'_agreement_beyond_0.05_eV": {"on_each_member's_sign": {"agree": 3, "disagree": 2, "too_close_to_tell": 1}, "on_each_pair's_order": {"agree": 14, "disagree": 0, "too_close_to_tell": 1}}}, "barrier_eV": {"count": 6, "mean": {"r²SCAN": 2.09, "PBEsol": 2.15, "RPBE": 1.93}, "r²SCAN's_range": [1.29, 2.73], "r²SCAN's_standard_error": 0.24, "methods'_agreement_beyond_0.05_eV": {"on_each_member's_sign": {"agree": 6, "disagree": 0}, "on_each_pair's_order": {"agree": 13, "disagree": 0, "too_close_to_tell": 2}}}, "top_over_the_element_eV": {"count": 6, "mean": {"r²SCAN": 2.75, "PBEsol": 2.66, "RPBE": 2.61}, "r²SCAN's_range": [1.8, 3.72], "r²SCAN's_standard_error": 0.27, "methods'_agreement_beyond_0.05_eV": {"on_each_member's_sign": {"agree": 6, "disagree": 0}, "on_each_pair's_order": {"agree": 13, "disagree": 1, "too_close_to_tell": 1}}}}, "voids": [{"cell": 1, "took_the_site_of_a_host_atom": "Ni", "solution_energy_eV": {"r²SCAN": 0.2, "PBEsol": 0.03, "RPBE": 0.24}, "barrier_eV": {"r²SCAN": 2.73, "PBEsol": 2.72, "RPBE": 2.62}, "top_over_the_element_eV": {"r²SCAN": 2.94, "PBEsol": 2.76, "RPBE": 2.86}, "end_over_start_eV": {"r²SCAN": 0.68, "PBEsol": 0.69, "RPBE": 0.6}, "log10_of_the_hop's_rate_per_s": {"100 °C": {"r²SCAN": -24.0, "PBEsol": -23.9, "RPBE": -22.5, "spread": 1.5}, "400 °C": {"r²SCAN": -7.3, "PBEsol": -7.2, "RPBE": -6.5, "spread": 0.8}}, "in_r²SCAN": {"start's_distance_from_the_void_Å": 2.0, "at_the_start": {"neighbours": {"Ni": {"count": 7, "shortest_Å": 2.58, "mean_Å": 2.8}, "W": {"count": 7, "shortest_Å": 2.71, "mean_Å": 2.94}}, "charge_e": -0.74, "volume_Å³": 18.4, "moment_μB": 0.0, "atoms_near": "Ni 2.02 -0.65 -1.48; Ni 0.08 2.22 1.44; W -2.58 -0.74 -0.34; W 0.22 0.04 2.71; Ni -1.96 1.68 -0.92; W 2.40 1.23 0.48; W -0.42 -1.18 -2.47; Ni 0.27 2.70 -0.79; Ni -1.00 -2.71 -0.18; Ni -1.67 -1.48 1.87; Ni 0.67 -2.28 1.83; W -2.24 1.34 1.63; W 1.41 -2.91 -0.43; W 1.80 1.56 -2.34; W -0.68 1.48 -3.08"}, "host_atoms_displaced_over_1_Å_at_the_start": {"Ni": 2}, "rise_in_the_cell's_pressure_on_insertion_GPa": 3.22, "estimated_change_at_a_relaxed_volume_eV": {"solution_energy": -0.15, "barrier": -0.08}, "at_the_top": {"neighbours": {"Ni": {"count": 6, "shortest_Å": 2.37, "mean_Å": 2.53}, "W": {"count": 5, "shortest_Å": 2.75, "mean_Å": 2.89}}, "charge_e": -0.71, "volume_Å³": 17.5, "moment_μB": 0.0, "atoms_near": "Ni 1.19 0.95 -1.81; Ni -0.43 -1.19 2.03; Ni -2.11 -1.32 -0.35; Ni -1.01 2.29 -0.67; Ni 1.91 -1.54 0.90; Ni 2.69 0.31 -0.25; W -0.88 1.38 2.21; W -1.40 0.29 -2.41; W 1.30 2.57 0.38; W -0.24 -2.91 -0.35; W 1.94 0.73 2.25; Ni 0.84 -1.20 -2.75; Ni -2.72 -0.28 1.75; W -3.32 0.85 -0.39"}, "moving_most_across_the_top": "W, 2.9 Å from the guest", "at_the_end": {"neighbours": {"Ni": {"count": 9, "shortest_Å": 2.52, "mean_Å": 2.59}, "W": {"count": 4, "shortest_Å": 2.88, "mean_Å": 3.04}}, "charge_e": -0.55, "volume_Å³": 17.4, "moment_μB": 0.0}, "jump_Å": 3.2, "neighbours_left_behind": 9, "other_atoms_that_moved_over_1_Å": ["W 2.8", "Ni 2.7", "W 2.5"], "band": [[0.0, 0.0], [0.4, 0.21], [0.7, 1.22], [1.0, 1.54], [1.3, 1.9], [1.6, 2.33], [1.7, 2.76], [1.8, 2.29], [2.1, 1.76], [2.8, 1.08], [3.2, 0.66]], "other_bands'_tops_eV": ["5.16 (unfinished)", "5.43 (unfinished)", "5.50 (unfinished)"], "moved_with_spin": false, "rise_in_the_cell's_pressure_from_start_to_top_GPa": 0.74}}, {"cell": 1, "took_the_site_of_a_host_atom": "W", "barrier_eV": {"r²SCAN": 2.62, "PBEsol": 2.73, "RPBE": 2.56}, "end_over_start_eV": {"r²SCAN": 2.36, "PBEsol": 2.49, "RPBE": 2.35}, "log10_of_the_hop's_rate_per_s": {"100 °C": {"r²SCAN": -22.5, "PBEsol": -23.9, "RPBE": -21.6, "spread": 2.3}, "400 °C": {"r²SCAN": -6.5, "PBEsol": -7.3, "RPBE": -6.0, "spread": 1.3}}, "in_r²SCAN": {"start's_distance_from_the_void_Å": 2.1, "at_the_start": {"neighbours": {"Ni": {"count": 5, "shortest_Å": 2.5, "mean_Å": 2.81}, "W": {"count": 8, "shortest_Å": 2.68, "mean_Å": 2.83}}, "charge_e": -0.96, "volume_Å³": 18.4, "moment_μB": 0.0, "atoms_near": "Ni -1.70 0.96 -1.57; Ni 1.66 -0.03 2.07; W -2.37 -1.19 -0.37; W 2.38 -1.35 -0.21; W 2.30 1.50 -0.09; W 0.24 -2.20 1.66; W 0.18 2.00 1.92; Ni -0.07 2.80 -0.43; W -2.38 1.17 1.20; W 0.64 1.57 -2.41; Ni -0.68 -0.19 2.91; Ni -0.37 -0.71 -2.94; W -0.16 -2.70 -1.55"}, "host_atoms_displaced_over_1_Å_at_the_start": {"Ni": 2, "W": 2}, "rise_in_the_cell's_pressure_on_insertion_GPa": 3.79, "estimated_change_at_a_relaxed_volume_eV": {"solution_energy": -0.21, "barrier": -0.19}, "at_the_top": {"neighbours": {"Ni": {"count": 4, "shortest_Å": 2.44, "mean_Å": 2.53}, "W": {"count": 6, "shortest_Å": 2.6, "mean_Å": 2.94}}, "charge_e": -0.76, "volume_Å³": 19.1, "moment_μB": 0.0, "atoms_near": "Ni -0.02 1.60 -1.84; Ni 1.76 -1.50 0.79; Ni -0.77 -1.65 1.70; W -2.58 -0.30 -0.10; W 2.27 0.04 -1.55; Ni 0.90 -0.06 2.60; W 2.11 1.68 0.64; W -1.66 2.32 0.25; Ni -1.61 -0.51 -2.75; W 0.02 -3.31 0.01; W -1.45 0.74 2.94; Ni 0.58 3.35 -0.06; Ni -2.49 1.59 -2.02"}, "moving_most_across_the_top": "the guest", "at_the_end": {"neighbours": {"Ni": {"count": 5, "shortest_Å": 2.47, "mean_Å": 2.56}, "W": {"count": 6, "shortest_Å": 2.69, "mean_Å": 2.84}}, "charge_e": -0.86, "volume_Å³": 18.7, "moment_μB": 0.0}, "jump_Å": 2.63, "neighbours_left_behind": 7, "other_atoms_that_moved_over_1_Å": ["W 2.6", "Ni 1.9"], "band": [[0.0, 0.0], [0.1, 0.16], [0.3, 0.64], [0.4, 1.08], [0.7, 1.48], [1.3, 2.23], [2.0, 2.63], [2.4, 2.5], [2.6, 2.37]], "other_bands'_tops_eV": ["2.63", "3.28", "3.91 (unfinished)"], "moved_with_spin": false, "rise_in_the_cell's_pressure_from_start_to_top_GPa": 1.42}}, {"cell": 2, "took_the_site_of_a_host_atom": "Ni", "doubts": ["Some of these results are doubtful; see the notes after them."], "solution_energy_eV": {"r²SCAN": 0.02, "PBEsol": -0.11, "RPBE": 0.1}, "barrier_eV": {"r²SCAN": 2.43, "PBEsol": 2.54, "RPBE": 2.37}, "top_over_the_element_eV": {"r²SCAN": 2.45, "PBEsol": 2.43, "RPBE": 2.46}, "end_over_start_eV": {"r²SCAN": 1.92, "PBEsol": 2.08, "RPBE": 1.86}, "log10_of_the_hop's_rate_per_s": {"100 °C": {"r²SCAN": -19.9, "PBEsol": -21.4, "RPBE": -19.1, "spread": 2.3}, "400 °C": {"r²SCAN": -5.0, "PBEsol": -5.9, "RPBE": -4.6, "spread": 1.3}}, "in_r²SCAN": {"start's_distance_from_the_void_Å": 1.3, "at_the_start": {"neighbours": {"Ni": {"count": 5, "shortest_Å": 2.5, "mean_Å": 2.65}, "W": {"count": 8, "shortest_Å": 2.66, "mean_Å": 2.88}}, "charge_e": -0.84, "volume_Å³": 17.5, "moment_μB": 0.0, "atoms_near": "Ni -1.81 0.20 1.72; Ni -1.81 -1.89 -0.11; W 1.38 0.65 -2.18; Ni -2.56 0.33 -0.65; Ni -0.91 1.93 -1.63; W 2.44 -1.07 0.27; W 0.45 1.62 2.19; W -1.11 -0.47 -2.50; Ni 0.47 -2.69 0.65; W 0.55 -1.06 2.57; W 0.43 -2.47 -1.74; W -1.69 2.58 0.63; W 0.99 2.99 -0.15; Ni 2.77 1.49 0.45"}, "host_atoms_displaced_over_1_Å_at_the_start": {"Ni": 1}, "rise_in_the_cell's_pressure_on_insertion_GPa": 3.0, "estimated_change_at_a_relaxed_volume_eV": {"solution_energy": -0.13, "barrier": -0.15}, "at_the_top": {"neighbours": {"Ni": {"count": 4, "shortest_Å": 2.48, "mean_Å": 2.6}, "W": {"count": 9, "shortest_Å": 2.7, "mean_Å": 2.94}}, "charge_e": -0.83, "volume_Å³": 18.3, "moment_μB": 0.0}, "moving_most_across_the_top": "Ni, 4.0 Å from the guest", "at_the_end": {"neighbours": {"Ni": {"count": 7, "shortest_Å": 2.47, "mean_Å": 2.66}, "W": {"count": 4, "shortest_Å": 2.69, "mean_Å": 2.75}}, "charge_e": -0.71, "volume_Å³": 18.3, "moment_μB": 0.0}, "jump_Å": 2.43, "neighbours_left_behind": 8, "other_atoms_that_moved_over_1_Å": ["Ni 3.8", "Ni 1.5", "W 1.1"], "band": [[0.0, 0.0], [0.1, 0.26], [0.2, 1.01], [0.2, 2.37], [0.1, 2.09], [0.2, 2.43], [0.1, 2.09], [0.2, 1.33], [0.7, 1.21], [1.8, 2.28], [2.4, 1.91]], "band's_warnings": ["neb_end_point"], "other_bands'_tops_eV": ["3.04", "3.53", "3.62 (unfinished)", "4.31 (unfinished)"], "moved_with_spin": false, "rise_in_the_cell's_pressure_from_start_to_top_GPa": 1.4}, "notes_on_the_results": {"doubts": ["The motion across the top is chiefly that of other atoms, so the barrier of the hopping atom's own step may differ."]}}, {"cell": 2, "took_the_site_of_a_host_atom": "Ni", "solution_energy_eV": {"r²SCAN": 0.06, "PBEsol": -0.11, "RPBE": 0.1}, "barrier_eV": {"r²SCAN": 1.75, "PBEsol": 1.8, "RPBE": 1.59}, "top_over_the_element_eV": {"r²SCAN": 1.8, "PBEsol": 1.69, "RPBE": 1.69}, "end_over_start_eV": {"r²SCAN": -0.44, "PBEsol": -0.44, "RPBE": -0.35}, "log10_of_the_hop's_rate_per_s": {"100 °C": {"r²SCAN": -10.7, "PBEsol": -11.5, "RPBE": -8.6, "spread": 2.9}, "400 °C": {"r²SCAN": 0.1, "PBEsol": -0.4, "RPBE": 1.2, "spread": 1.6}}, "in_r²SCAN": {"start's_distance_from_the_void_Å": 2.1, "at_the_start": {"neighbours": {"Ni": {"count": 3, "shortest_Å": 2.57, "mean_Å": 2.62}, "W": {"count": 7, "shortest_Å": 2.63, "mean_Å": 2.73}}, "charge_e": -1.1, "volume_Å³": 18.4, "moment_μB": 0.0, "atoms_near": "Ni 0.73 2.46 -0.02; Ni -1.71 1.97 0.09; W -0.85 1.19 -2.19; W 0.55 -1.81 1.84; W -2.00 -1.74 0.03; Ni 0.38 -2.52 -0.80; W 2.06 0.88 -1.48; W 0.27 1.36 2.32; W 2.67 -0.25 0.95; W -2.19 0.20 1.96; Ni -1.20 -1.86 -2.47; W 1.27 -1.43 -2.90"}, "host_atoms_displaced_over_1_Å_at_the_start": {"Ni": 2, "W": 1}, "rise_in_the_cell's_pressure_on_insertion_GPa": 3.05, "estimated_change_at_a_relaxed_volume_eV": {"solution_energy": -0.14, "barrier": -0.09}, "at_the_top": {"neighbours": {"Ni": {"count": 4, "shortest_Å": 2.44, "mean_Å": 2.56}, "W": {"count": 6, "shortest_Å": 2.65, "mean_Å": 2.77}}, "charge_e": -0.9, "volume_Å³": 18.1, "moment_μB": 0.0}, "moving_most_across_the_top": "Ni, 2.5 Å from the guest", "at_the_end": {"neighbours": {"Ni": {"count": 6, "shortest_Å": 2.5, "mean_Å": 2.7}, "W": {"count": 6, "shortest_Å": 2.64, "mean_Å": 2.83}}, "charge_e": -0.89, "volume_Å³": 18.2, "moment_μB": 0.0}, "jump_Å": 2.48, "neighbours_left_behind": 6, "other_atoms_that_moved_over_1_Å": ["Ni 2.7", "W 2.5"], "band": [[0.0, 0.0], [0.2, 0.14], [0.5, 0.54], [1.0, 1.12], [1.3, 1.67], [1.6, 1.72], [2.0, 1.76], [2.1, 1.29], [2.3, 0.38], [2.4, -0.26], [2.5, -0.39]], "other_bands'_tops_eV": ["2.08 (unfinished)", "2.15 (unfinished)", "2.73 (unfinished)", "3.53 (unfinished)", "3.57 (unfinished)"], "moved_with_spin": false, "rise_in_the_cell's_pressure_from_start_to_top_GPa": 0.91}}, {"cell": 3, "took_the_site_of_a_host_atom": "Ni", "solution_energy_eV": {"r²SCAN": 1.79, "PBEsol": 1.67, "RPBE": 1.8}, "barrier_eV": {"r²SCAN": 1.29, "PBEsol": 1.33, "RPBE": 1.03}, "top_over_the_element_eV": {"r²SCAN": 3.08, "PBEsol": 3.01, "RPBE": 2.83}, "end_over_start_eV": {"r²SCAN": 0.81, "PBEsol": 0.78, "RPBE": 0.47}, "log10_of_the_hop's_rate_per_s": {"100 °C": {"r²SCAN": -4.6, "PBEsol": -5.1, "RPBE": -1.1, "spread": 4.0}, "400 °C": {"r²SCAN": 3.5, "PBEsol": 3.2, "RPBE": 5.4, "spread": 2.2}}, "host_settled_by_eV": {"r²SCAN": 0.02}, "in_r²SCAN": {"start's_distance_from_the_void_Å": 2.0, "at_the_start": {"neighbours": {"Ni": {"count": 6, "shortest_Å": 2.54, "mean_Å": 2.75}, "W": {"count": 7, "shortest_Å": 2.72, "mean_Å": 2.8}}, "charge_e": -0.88, "volume_Å³": 17.7, "moment_μB": 0.0, "atoms_near": "Ni 2.36 -0.82 0.47; Ni -1.22 -0.61 2.24; Ni 0.62 0.13 -2.57; Ni 1.29 0.12 2.32; W -1.98 0.99 -1.58; W 0.02 2.65 -0.62; W -1.83 -2.02 0.07; W -0.55 1.82 1.97; W 0.73 -2.54 -0.77; W 2.52 1.00 -1.07; Ni -1.10 -1.42 -2.41; Ni 2.03 1.92 1.13; W 0.34 -2.36 1.84; Ni -2.60 2.03 0.59; Ni 2.66 -1.34 -1.86"}, "host_atoms_displaced_over_1_Å_at_the_start": {"Ni": 2}, "rise_in_the_cell's_pressure_on_insertion_GPa": 3.69, "estimated_change_at_a_relaxed_volume_eV": {"solution_energy": -0.22, "barrier": -0.1}, "at_the_top": {"neighbours": {"Ni": {"count": 5, "shortest_Å": 2.39, "mean_Å": 2.53}, "W": {"count": 6, "shortest_Å": 2.52, "mean_Å": 2.85}}, "charge_e": -0.79, "volume_Å³": 17.2, "moment_μB": 0.0, "atoms_near": "Ni 2.26 0.44 -0.62; Ni 0.42 -0.61 2.32; W -0.86 -2.26 -0.70; Ni -2.48 0.02 -0.66; Ni -1.36 2.17 -0.01; W -0.79 1.20 -2.21; W 0.81 2.04 1.49; Ni -1.50 0.77 2.10; W 1.72 -2.00 -1.42; W 1.37 -2.44 1.12; Ni 2.59 0.29 1.70; W 1.28 2.76 -1.09; Ni -0.06 -1.22 -3.04; Ni 1.72 0.35 -2.97; W -3.06 -1.05 1.58"}, "moving_most_across_the_top": "the guest", "at_the_end": {"neighbours": {"Ni": {"count": 5, "shortest_Å": 2.4, "mean_Å": 2.47}, "W": {"count": 5, "shortest_Å": 2.47, "mean_Å": 2.81}}, "charge_e": -0.85, "volume_Å³": 17.0, "moment_μB": 0.0}, "jump_Å": 2.34, "neighbours_left_behind": 7, "other_atoms_that_moved_over_1_Å": ["Ni 2.3", "Ni 1.7", "W 1.0"], "band": [[0.0, 0.0], [0.1, 0.23], [0.6, 0.73], [0.9, 1.04], [1.3, 1.25], [2.0, 0.72], [2.3, 0.63]], "other_bands'_tops_eV": ["1.25", "1.25"], "moved_with_spin": false, "rise_in_the_cell's_pressure_from_start_to_top_GPa": 0.83}}, {"cell": 3, "took_the_site_of_a_host_atom": "Ni", "solution_energy_eV": {"r²SCAN": 0.76, "PBEsol": 0.7, "RPBE": 0.82}, "barrier_eV": {"r²SCAN": 1.74, "PBEsol": 1.77, "RPBE": 1.44}, "top_over_the_element_eV": {"r²SCAN": 2.5, "PBEsol": 2.46, "RPBE": 2.25}, "end_over_start_eV": {"r²SCAN": 0.98, "PBEsol": 1.06, "RPBE": 0.78}, "log10_of_the_hop's_rate_per_s": {"100 °C": {"r²SCAN": -10.6, "PBEsol": -11.0, "RPBE": -6.5, "spread": 4.5}, "400 °C": {"r²SCAN": 0.1, "PBEsol": -0.1, "RPBE": 2.4, "spread": 2.5}}, "in_r²SCAN": {"start's_distance_from_the_void_Å": 1.6, "at_the_start": {"neighbours": {"Ni": {"count": 9, "shortest_Å": 2.56, "mean_Å": 2.74}, "W": {"count": 6, "shortest_Å": 2.79, "mean_Å": 2.93}}, "charge_e": -0.71, "volume_Å³": 17.6, "moment_μB": 0.0, "atoms_near": "Ni -1.84 1.60 -0.76; Ni 0.07 0.57 2.54; Ni 0.01 -1.80 -1.89; Ni 2.17 0.46 1.44; Ni 0.51 2.00 -1.73; W 0.96 -1.70 2.00; Ni -1.19 0.09 -2.55; W -2.36 -1.42 -0.67; W 2.34 -1.46 -0.65; W 0.39 2.77 0.62; Ni 1.38 0.11 -2.54; Ni -0.06 -2.88 0.25; Ni -1.93 1.46 1.64; W -1.94 -1.13 2.00; W 2.94 1.14 -0.77"}, "host_atoms_displaced_over_1_Å_at_the_start": {"Ni": 2}, "rise_in_the_cell's_pressure_on_insertion_GPa": 3.46, "estimated_change_at_a_relaxed_volume_eV": {"solution_energy": -0.18, "barrier": -0.1}, "at_the_top": {"neighbours": {"Ni": {"count": 7, "shortest_Å": 2.35, "mean_Å": 2.69}, "W": {"count": 4, "shortest_Å": 2.52, "mean_Å": 2.65}}, "charge_e": -0.81, "volume_Å³": 17.4, "moment_μB": 0.0, "atoms_near": "Ni 1.76 1.35 -0.77; W -1.69 -1.14 -1.49; Ni -0.54 2.32 -0.95; W -1.22 -0.48 2.22; W 2.00 -0.90 1.50; Ni 1.18 -1.01 -2.20; Ni 1.16 -2.44 -0.16; Ni 1.17 1.37 2.08; Ni -0.96 2.16 1.43; W -2.61 1.15 -0.03; Ni 0.04 0.94 -2.83; Ni 0.13 -2.60 2.20; W -1.19 -3.22 0.15"}, "moving_most_across_the_top": "Ni, 4.2 Å from the guest", "at_the_end": {"neighbours": {"Ni": {"count": 6, "shortest_Å": 2.58, "mean_Å": 2.7}, "W": {"count": 6, "shortest_Å": 2.56, "mean_Å": 2.84}}, "charge_e": -0.82, "volume_Å³": 17.9, "moment_μB": 0.0}, "jump_Å": 2.21, "neighbours_left_behind": 7, "other_atoms_that_moved_over_1_Å": ["Ni 2.5", "Ni 2.1", "W 1.7", "Ni 1.3", "W 1.0"], "band": [[0.0, 0.0], [0.2, 0.3], [0.5, 0.96], [0.8, 1.43], [1.1, 1.85], [1.5], [1.6, 1.84], [1.8, 1.75], [2.0, 1.39], [2.2, 1.19]], "other_bands'_tops_eV": ["2.00", "3.39 (unfinished)", "3.57 (unfinished)", "3.57 (unfinished)"], "moved_with_spin": false, "rise_in_the_cell's_pressure_from_start_to_top_GPa": 0.9}}], "run_times": ["a search for paths on the learned potential PET-MAD-S 1.6 (101 atoms): 4,830 s on 16 vCPUs (AMD EPYC).", "r²SCAN relaxations and elastic bands in our DFT code, for a guest in a void, 15 runs (101 atoms): 35 to 136 s each on one H100.", "searches for saddles and their ends with a learned potential, and not DFT, 7 runs (101 atoms): 36 to 133 s each on one shared H100.", "searches for lower electronic states, and single points in r²SCAN, PBEsol and RPBE, in our DFT code, 8 runs (100 to 101 atoms): 40 to 166 s each on one H100.", "a search for paths on the learned potential PET-MAD-S 1.6 (101 atoms): 2,285 s on 4 vCPUs (AMD EPYC).", "r²SCAN relaxation of an element's crystal in our DFT code (1 atoms): 7 s on 8 vCPUs (AMD EPYC).", "PBEsol relaxation of an element's crystal in our DFT code (1 atoms): 7 s on 8 vCPUs (AMD EPYC).", "RPBE relaxation of an element's crystal in our DFT code (1 atoms): 7 s on 8 vCPUs (AMD EPYC).", "searches for lower electronic states, and single points in r²SCAN, PBEsol and RPBE, in our DFT code, 2 runs (100 atoms): 46 to 49 s each on one H200."]}